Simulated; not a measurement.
{"material": "amorphous Ta₉₀Pb₁₀ oxide", "nominal_atomic_percent": {"O": 70.15, "Pb": 2.99, "Ta": 26.87}, "how_its_cells_were_made": "The learned potential PET-MAD-S 1.6 cooled 6 melts of about 98 atoms (starting temperature 4200 to 4500 K) at 93 to 99 K/ps, with its pressure corrected to DFT's, to 45% of their starting temperature, and then to 300 K in a few ps. VASP, in r²SCAN+rVV10 without spin, then relaxed each glass's atoms and volume at 0 K. Springs kept the hot anions from pairing. So fast a quench leaves more disorder than a real glass has, and the composition may really crystallise or unmix.", "cell": "Number 5 of 6. One cell's values scatter about the glass's.", "atoms_in_the_cell": {"O": 68, "Pb": 3, "Ta": 26}, "structure": {"method": "A learned potential's quench, last relaxed in r²SCAN+rVV10 by our DFT code.", "cubic_cell_side_angstrom": 11.206, "positions_angstrom": {"O": [[5.89, 1.61, 3.28], [2.2, 2.95, 7.85], [10.21, 5.66, 8.71], [0.04, 3.95, 6.58], [9.23, 6.62, 10.97], [9.19, 5.53, 6.11], [10.31, 3.01, 9.03], [8.43, 8.28, 8.96], [3.17, 5.23, 8.13], [9.65, 0.71, 9.5], [10.6, 6.96, 3.75], [1.04, 2.28, 1.43], [10.22, 10.32, 2.73], [6.7, 5.16, 0.34], [7.29, 10.77, 2.27], [3.36, 4.28, 0.16], [7.54, 6.15, 4.05], [6.34, 0.22, 5.75], [11.17, 4.38, 4.04], [0.61, 7.29, 10.14], [0.89, 8.6, 1.35], [1.24, 4.65, 9.95], [1.73, 11.11, 2.86], [4.27, 7.77, 8.57], [7.7, 10.3, 10.17], [9.78, 1.2, 0.94], [9.49, 2.28, 6.58], [10.8, 1.61, 3.41], [6.38, 5.94, 8.93], [4.29, 6.41, 5.29], [4.72, 9.34, 5.22], [3.91, 1.35, 1.36], [1.14, 6.43, 6.73], [7.68, 2.77, 10.62], [4.26, 0.11, 9.5], [10.14, 3.96, 0.15], [8.8, 5.15, 2.22], [2.6, 4.36, 5.23], [7.83, 4.0, 8.3], [7.77, 9.21, 4.71], [5.31, 5.74, 2.67], [6.86, 2.62, 6.04], [2.52, 2.09, 10.37], [1.82, 0.38, 8.14], [4.44, 10.22, 2.67], [3.61, 0.95, 4.61], [6.35, 8.2, 10.55], [4.98, 3.54, 9.48], [11.08, 9.56, 8.85], [1.08, 1.86, 5.56], [7.59, 7.77, 1.6], [3.23, 3.63, 2.85], [6.03, 9.84, 8.04], [2.37, 9.5, 10.1], [8.89, 3.53, 4.41], [0.92, 11.16, 0.07], [2.43, 6.2, 3.04], [8.68, 0.68, 4.75], [6.62, 7.73, 6.78], [9.83, 9.36, 11.03], [0.42, 6.03, 1.28], [2.31, 10.49, 5.82], [2.01, 8.62, 3.83], [6.03, 0.58, 0.12], [6.99, 1.24, 8.35], [5.07, 3.83, 4.69], [8.6, 10.56, 7.2], [4.25, 1.88, 6.76]], "Pb": [[6.5, 5.4, 6.09], [2.99, 7.93, 6.67], [10.28, 7.37, 7.09]], "Ta": [[0.65, 9.03, 10.69], [2.42, 0.22, 9.85], [8.29, 8.21, 10.97], [0.95, 7.27, 2.72], [6.34, 9.48, 6.02], [2.5, 1.13, 6.44], [5.49, 0.38, 1.94], [6.04, 7.8, 8.73], [10.99, 5.58, 10.77], [2.82, 2.86, 1.26], [7.95, 1.19, 6.59], [5.25, 2.03, 5.1], [2.95, 10.25, 3.98], [8.56, 10.49, 3.56], [2.95, 3.88, 9.47], [0.18, 0.6, 1.87], [9.47, 2.32, 10.67], [9.65, 4.15, 7.74], [10.64, 2.78, 4.83], [6.62, 4.28, 9.85], [3.88, 5.26, 3.87], [9.38, 5.34, 4.05], [6.19, 0.03, 9.5], [1.82, 4.67, 6.81], [9.32, 10.19, 8.94], [7.11, 6.03, 2.07]]}}, "density": {"method": "The volume that VASP's r²SCAN+rVV10 gave after the learned potential's quench.", "known_error": "It was 4% from the measured density (root mean square) in 45 oxide glasses and dense films.", "g_per_cm3": 7.57}, "thermal_conductivity": {"method": "Calculated by the harmonic theory of Allen and Feldman, in r²SCAN+rVV10 without spin, by our plane-wave PAW DFT code. That relaxed the cell's atoms again at its volume, to 0.003 eV/Å, and found its force constants by perturbation theory, at 500 eV and Γ. They were interpolated to 4×4×4 wavevectors, with the long-ranged forces of the Born charges. A mode's diffusivity sums its couplings to the others by the heat flux, and we gave that sum's delta function a Gaussian's standard deviation of 1.1 meV, which is four spacings of the lower half of the modes. The modes have Bose–Einstein statistics, and the structure is frozen at every temperature. Anharmonicity, the long free paths of sound waves, any electrons' heat and a film's interfaces are left out.", "known_error": "It usually reads low, and it failed its check on films. For about 55 bulk oxide glasses at room temperature, it gave a median 0.8 of the measured value, and 0.65 to 1.1 for eight in ten. About a quarter of those were measured as diffusivities, which we multiplied by our own heat capacities. For 19 oxide and nitride films the median was 0.8 too, but that range was 0.5 to 1.6, and it predicted the changes between one laboratory's films no better than assuming none. In–Zn and In–Ga–Zn oxides read 0.45 to 0.75, and no oxide of Hf or Zr could be checked. Other temperatures are nearly unchecked, and the cold values can be much lower still, as Si₃N₄'s was at 100 K.", "at_300_k_w_per_m_k": 0.621, "along_x_y_and_z_at_300_k_w_per_m_k": [0.596, 0.618, 0.65], "by_temperature_w_per_m_k": {"100 K": 0.331, "150 K": 0.441, "200 K": 0.52, "250 K": 0.578, "300 K": 0.621, "400 K": 0.679, "500 K": 0.714, "600 K": 0.735}}, "dielectric_response": {"method": "Perturbation theory in r²SCAN+rVV10 by our DFT code, on a shifted 2×2×2 mesh, with the ions' part from the harmonic modes at Γ. One soft mode can dominate that part in a cell.", "known_error": "These weren't themselves checked against measurements. In 356 oxide cells both constants were a median 2% above those of a method in VASP, whose static constant erred by about 25% against measured oxides. That one was 1.6 to 1.8 times too high for five of nine films with much La or Zr, and only 0.4 to 0.6 of the four highest measured constants, those of Nb₂O₅, SrTa₂O₆, LaLuO₃ and a bismuth borate.", "electronic_dielectric_constant": 4.3, "static_dielectric_constant": 21.9, "mean_born_charges_e": {"O": -2.52, "Pb": 3.31, "Ta": 6.21}}, "run_times": ["r²SCAN+rVV10 relaxation, perturbation theory with a field and Allen–Feldman sums in our DFT code (97 atoms): 547 s on 16 vCPUs (AMD EPYC)."]}